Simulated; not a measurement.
{"formula": "Li4NpO5", "space_group": "I4/m", "property": "dielectric response", "method": {"name": "r²SCAN finite displacements for the vibrations and the Born charges, by forces and Berry phases, and HSE06 perturbation theory for the electronic permittivity, at 0 K, in its magnetic order", "program": "dft", "known_error": "In our tests of this method on magnetic insulators in which HSE06 gave a value, most of them with a U, the electronic permittivity was typically 5% from the measured one (12 crystals, whose mean errors reached 10%), and the static one typically 7% (15, many measured at room temperature, whose mean errors reached 21%)."}, "notes": ["Perturbation theory here doesn't take r²SCAN with spin, so the electronic permittivity is HSE06's, on the same structure.", "The indices and the reflectance, at normal incidence, hold well below the gap and above the vibrations, and the polarisability is by Clausius and Mossotti's relation. A single permittivity is a mean over directions, and the single index and the reflectance follow from the mean electronic permittivity. The principal indices are listed lowest first, and the birefringence is their spread.", "Tensors have x along a and y in the plane of a and b, and a Born tensor is that of the atom at its site's listed position, with a row for each direction of the field. An element's sites are numbered in the structure's order.", "The listed frequencies are harmonic, at Γ and transverse, with each degenerate set given once. Stability away from Γ wasn't calculated.", "The values leave out spin–orbit coupling.", "The remaining notes are on the crystal's structure and ground state.", "A partly filled 5f shell has several states in r²SCAN, and a calculation can end in one that is up to 0.1 eV per atom above the lowest, with another gap and another ranking of the magnetic orders.", "The ground state's moments on neptunium are the spins alone, without the orbital moments that spin–orbit coupling brings. The real moments on neptunium, and their order, may be quite different, or they may vanish.", "r²SCAN puts the filled 5f levels of neptunium too high and the empty ones too low, so the real gap may be much wider than r²SCAN's, as it was by 1.5 to 2 eV in our tests of three dioxides.", "With spin–orbit coupling a gap in r²SCAN is usually too narrow, so it needn't be nearer the real one than the gap without.", "r²SCAN can choose the wrong magnetic order, or give one to a crystal that really has none."], "values": {"static_permittivity": 14.7, "electronic_permittivity": 3.8, "ionic_permittivity": 10.9, "refractive_index": 1.95, "principal_refractive_indices": [1.942, 1.942, 1.963], "birefringence": 0.021, "reflectance_below_the_gap": 0.104, "electronic_polarisability_Å3_per_formula_unit": 11.3, "static_permittivity_tensor": [[13.5, 0, 0], [0, 13.5, 0], [0, 0, 17.1]], "electronic_permittivity_tensor": [[3.77, 0, 0], [0, 3.77, 0], [0, 0, 3.85]], "born_charges_e": [{"site": "Li", "mean": 1.15, "tensor": [[1.0, 0.1, 0], [0.15, 1.4, 0], [0, 0, 1.05]]}, {"site": "Np", "mean": 5.2, "tensor": [[5.14, 0.11, 0], [-0.11, 5.14, 0], [0, 0, 5.31]]}, {"site": "O1", "mean": -2.4, "tensor": [[-1.11, -0.11, 0], [0.11, -1.11, 0], [0, 0, -4.96]]}, {"site": "O2", "mean": -1.85, "tensor": [[-1.39, 0.65, 0], [0.59, -3.03, 0], [0, 0, -1.14]]}], "infrared_active_frequencies_cm-1": [210, 223, 260, 291, 335, 422, 477, 593], "permittivity_that_each_adds": [3.1, 2.08, 0.02, 2.24, 0.21, 0.87, 1.32, 1.08], "other_optical_frequencies_cm-1": [191, 209, 247, 267, 339, 354, 383, 394, 415, 447, 530, 707], "highest_polar_longitudinal_frequency_cm-1": 774}, "structure": {"cell": {"a": 6.654, "c": 4.416}, "sites": [["Li", "8h", 0.1886, 0.4153, 0], ["Np", "2a", 0, 0, 0], ["O", "2b", 0, 0, 0.5], ["O", "8h", 0.0871, 0.7132, 0]], "relaxed_in": "r²SCAN", "starting_structure": "a calculated one from the Materials Project"}, "ground_state": {"method": "r²SCAN", "program": "dft", "energy_above_hull_meV_per_atom": 0, "magnetic_order": "antiferromagnetic"}, "notes_on_the_results": {"notes": ["Of the 10.9 that the ions add to the mean permittivity, 3.10 comes from the vibration at 210 cm⁻¹ (kinetic energy 55% Li and 44% O), 2.24 from that at 291 cm⁻¹ (78% O and 20% Li) and 2.08 from that at 223 cm⁻¹ (79% Li and 14% O). The polar vibrations' mean frequency, weighted by what each adds and taken over inverse squares, is 266 cm⁻¹.", "The lowest optical vibration's kinetic energy is 60% O and 40% Li, and the highest one's 97% O.", "The structure's symmetry forbids piezoelectricity.", "For comparison, the crystal was relaxed again and calculated wholly in PBEsol, with a U of 4 eV on Np. Its volume there is 0.2% smaller. Its gap on the k-mesh is then 2.86 eV. That gives a mean electronic permittivity of 4.19 and a static one of 15.1, with the lowest vibration at 190 cm⁻¹. That relaxation, and any run in PBEsol with phonons or Berry phases, count in this record's times, but not in its values."]}, "run_times": {"this_property": ["r²SCAN finite-difference Γ-point phonons with their ground state (40 atoms, 45 k-points, spin-polarised): 44 min on 16 vCPUs (AMD EPYC).", "r²SCAN single point with Berry-phase polarisation, 17 runs (40 atoms, 4×4×4 k-mesh, spin-polarised): 1.9 to 5.0 min each on 16 vCPUs (AMD EPYC), summing to 56 min.", "HSE06 single point (40 atoms, 16 k-points, spin-polarised): 4.1 min on 16 vCPUs (AMD EPYC).", "HSE06 DFPT permittivity and Born charges with their ground state (40 atoms, 16 k-points, spin-polarised): 18 min on 32 vCPUs (AMD EPYC).", "PBEsol+U single point, 2 runs (40 atoms, 3×3×3 k-mesh, spin-polarised): 15 to 16 s each on 4 vCPUs (AMD EPYC).", "PBEsol+U single point (40 atoms, 96 k-points, spin-polarised): 15 s on 16 vCPUs (AMD EPYC).", "PBEsol+U search for the lowest filling of the orbitals (40 atoms, 2×2×2 k-mesh, spin-polarised, light settings): 13 s on 4 vCPUs (AMD EPYC).", "PBEsol+U relaxation (40 atoms, 3×3×3 k-mesh, spin-polarised, 7 steps): 36 s on 16 vCPUs (AMD EPYC).", "PBEsol+U single point with band energies, 2 runs (40 atoms, 96 k-points, spin-polarised): 32 s (bands at 9 k-points) and 45 s (bands at 43 k-points) on 16 vCPUs (AMD EPYC).", "PBEsol+U DFPT Γ-point phonons, permittivity and Born charges with their ground state (40 atoms, 45 k-points, spin-polarised): 37 min on 16 vCPUs (AMD EPYC).", "Together these used 48 vCPU-hours."]}}